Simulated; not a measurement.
{"material": "amorphous Al₆₄Hf₃₆ oxide", "family": "amorphous high-κ oxides", "design": {"base": "Al", "second": "Hf", "second_percent": 36, "third": null, "third_percent": 0, "fourth": null, "fourth_percent": 0, "nitrogen": 0}, "nominal_atomic_percent": {"Al": 23.88, "Hf": 13.43, "O": 62.69}, "method": "One cell of this glass, which learned potentials quenched from the melt and DFT then relaxed. One cell's values scatter about the glass's. Springs kept the hot anions from pairing. So fast a quench leaves more disorder than a real glass has, and the composition may really crystallise or unmix. VASP then calculated the cells in r²SCAN+rVV10 at one k-point, without spin. A learned potential proposes how the ions follow a strain or a field, and directions in which it slides are pinned. That can leave one cell's modulus a fifth too high. The moduli are Voigt's averages, an upper bound. Neighbours are counted within 1.32 times the cation's usual distance to its three nearest anions, and their means are over the cations. The mean bond length averages each kind of bond's median. The formation energy is from the elements' crystals and molecules, with no correction. The electrons' responses are plain r²SCAN's. The spectrum is of independent electrons on a finer mesh, with the empty bands raised by HSE06's shift. Tauc's line is fitted where α is 30,000 to 200,000 per cm, and no gap is given where it ends well below the cells' lowest transitions. The index is at 633 nm, from ε∞ in a finite field, with that spectrum's dispersion.", "check_against_measurements": {"summary": "Against measurements on dense films and bulk glasses of oxides and oxynitrides, this method's mean error, and its root-mean-square error in a change, were: density 1% low and 5% (45 cases); Young's modulus 18% low and 21% (29 cases); index 1% high and 3% (34 cases); dielectric constant κ 3% low and 37% (76 cases); Tauc gap 13% low and 23% (31 cases, and 1 with no value). Over amorphous materials of all sorts, they were 1% high and 2% for 50 bond lengths, and 1% high and 13% for 53 coordination numbers. No formation energy or thermal conductivity was compared.", "properties": {"density": {"bar": "met", "least_change_taken_as_resolved": "12%"}, "Young's modulus": {"bar": "missed, with an error in a change of 21% (23% among films), against a bar of 11% and 64% for predicting no change", "least_change_taken_as_resolved": "26%"}, "refractive index": {"bar": "missed, with an error in a change of 4.1% among films, against a bar of 3.5% and 19% for predicting no change", "least_change_taken_as_resolved": "7%"}, "dielectric constant κ": {"bar": "missed, with an error in a change of 37% (45% among films), against a bar of 15% and 90% for predicting no change", "least_change_taken_as_resolved": "57%"}, "Tauc gap": {"bar": "missed, with an error in a change of 23%, against a bar of 9% and 39% for predicting no change", "least_change_taken_as_resolved": "26%"}, "mean bond length": {"bar": "missed, with an error in a change of 2.7% among films, against a bar of 2% and 22% for predicting no change", "least_change_taken_as_resolved": "4%"}, "mean coordination number": {"bar": "missed, with an error in a change of 13% (15% among films), against a bar of 10% and 69% for predicting no change", "least_change_taken_as_resolved": "17%"}}}, "atoms_in_the_cell": {"Al": 24, "Hf": 13, "O": 62}, "density_g_per_cm3": 5.826, "youngs_modulus_gpa": 128.709, "mean_coordination": 5.351, "mean_bond_length_angstrom": 1.951, "formation_energy_ev_per_atom": -3.382, "bulk_modulus_gpa": 118.491, "shear_modulus_gpa": 48.792, "failures": [], "structure_from_the_learned_potential": {"cubic_cell_side_angstrom": 10.423, "positions_angstrom": {"Al": [[4.837, 0.125, 6.38], [2.707, 8.016, 3.71], [4.192, 8.181, 8.037], [7.57, 6.41, 3.235], [6.213, 1.546, 4.206], [5.475, 1.481, 1.117], [9.052, 9.37, 1.454], [2.001, 3.24, 4.311], [3.322, 10.39, 10.118], [8.43, 1.427, 2.135], [6.098, 1.453, 8.816], [7.613, 9.319, 5.245], [8.11, 2.95, 10.009], [1.53, 6.391, 8.46], [5.302, 7.164, 4.646], [2.634, 2.595, 1.714], [7.297, 8.794, 7.818], [5.586, 3.072, 6.209], [8.669, 4.567, 1.579], [3.468, 0.387, 3.448], [3.008, 5.672, 2.775], [5.745, 6.001, 7.816], [0.81, 4.782, 0.092], [9.987, 8.66, 9.309]], "Hf": [[5.766, 4.124, 2.689], [9.071, 3.397, 4.804], [8.923, 4.493, 7.917], [8.819, 1.252, 7.456], [3.283, 5.488, 6.245], [3.949, 6.772, 0.222], [0.646, 1.317, 10.187], [10.1, 6.98, 5.625], [7.147, 6.68, 10.225], [0.209, 0.091, 4.469], [6.185, 9.084, 2.444], [1.466, 9.896, 7.278], [0.111, 7.286, 2.371]], "O": [[9.607, 2.92, 6.713], [7.463, 2.847, 8.212], [9.834, 0.554, 1.092], [1.218, 0.933, 6.015], [6.235, 9.487, 6.4], [5.248, 3.204, 4.402], [5.369, 5.748, 9.651], [5.642, 7.82, 0.913], [6.974, 10.384, 3.96], [1.386, 3.149, 0.445], [8.318, 8.177, 9.25], [4.961, 6.97, 6.367], [4.399, 2.829, 1.583], [3.524, 8.647, 9.724], [1.367, 6.092, 6.631], [3.537, 9.49, 7.028], [5.084, 4.537, 7.029], [1.142, 7.156, 4.097], [6.036, 5.725, 3.958], [4.479, 8.443, 3.689], [8.385, 8.11, 6.423], [10.238, 5.44, 1.435], [2.114, 5.909, 10.206], [0.212, 5.161, 8.856], [8.935, 0.122, 5.779], [0.505, 8.885, 5.816], [9.231, 6.623, 3.806], [7.45, 5.878, 8.12], [8.829, 2.877, 1.223], [2.16, 9.678, 3.777], [0.418, 3.853, 4.402], [3.342, 6.592, 8.148], [3.467, 6.319, 4.385], [2.364, 4.116, 2.766], [7.107, 5.531, 1.599], [10.376, 8.454, 0.583], [7.525, 10.336, 1.467], [6.929, 7.943, 4.098], [4.594, 0.751, 4.779], [8.34, 4.743, 10.101], [2.418, 0.883, 0.946], [5.127, 1.647, 7.28], [9.04, 5.265, 6.075], [2.337, 1.771, 3.372], [2.915, 3.689, 5.698], [2.424, 7.215, 2.054], [4.88, 0.691, 9.941], [6.675, 2.118, 2.537], [6.59, 2.232, 10.381], [9.385, 1.604, 3.653], [10.118, 10.323, 8.546], [8.069, 4.356, 3.317], [2.101, 0.516, 8.945], [9.65, 2.405, 9.204], [7.159, 2.311, 5.594], [4.411, 5.498, 1.789], [9.863, 9.175, 3.08], [5.888, 7.887, 8.497], [0.879, 8.025, 8.378], [8.128, 7.753, 1.687], [7.32, 0.184, 8.379], [4.751, 0.149, 2.16]]}}, "structure_relaxed_by_dft": {"cubic_cell_side_angstrom": 10.412, "positions_angstrom": {"Al": [[4.835, 0.121, 6.373], [2.699, 8.009, 3.706], [4.192, 8.161, 8.017], [7.555, 6.353, 3.28], [6.214, 1.539, 4.193], [5.48, 1.468, 1.11], [9.034, 9.364, 1.437], [2.005, 3.224, 4.315], [3.317, 10.38, 10.102], [8.42, 1.429, 2.128], [6.097, 1.467, 8.806], [7.607, 9.301, 5.239], [8.11, 2.953, 10.002], [1.531, 6.38, 8.452], [5.284, 7.155, 4.649], [2.627, 2.593, 1.711], [7.288, 8.781, 7.814], [5.559, 3.066, 6.187], [8.655, 4.577, 1.574], [3.471, 0.376, 3.442], [2.992, 5.667, 2.774], [5.748, 5.985, 7.82], [0.8, 4.777, 0.094], [9.987, 8.658, 9.292]], "Hf": [[5.742, 4.117, 2.67], [9.055, 3.401, 4.808], [8.916, 4.486, 7.91], [8.811, 1.248, 7.451], [3.288, 5.476, 6.244], [3.945, 6.758, 0.212], [0.651, 1.318, 10.174], [10.097, 6.97, 5.621], [7.137, 6.69, 10.225], [0.198, 0.088, 4.461], [6.182, 9.061, 2.446], [1.468, 9.892, 7.262], [0.107, 7.29, 2.364]], "O": [[9.595, 2.912, 6.702], [7.457, 2.845, 8.206], [9.808, 0.557, 1.078], [1.205, 0.945, 6.006], [6.231, 9.472, 6.397], [5.233, 3.193, 4.384], [5.374, 5.726, 9.643], [5.626, 7.803, 0.922], [6.974, 10.364, 3.953], [1.381, 3.146, 0.446], [8.316, 8.178, 9.245], [4.95, 6.971, 6.377], [4.394, 2.814, 1.567], [3.523, 8.641, 9.71], [1.371, 6.082, 6.627], [3.535, 9.476, 7.017], [5.093, 4.534, 7.017], [1.139, 7.146, 4.09], [5.998, 5.706, 3.967], [4.473, 8.436, 3.687], [8.384, 8.1, 6.421], [10.224, 5.444, 1.435], [2.106, 5.898, 10.193], [0.207, 5.166, 8.844], [8.92, 0.118, 5.771], [0.509, 8.876, 5.801], [9.218, 6.638, 3.806], [7.454, 5.881, 8.111], [8.824, 2.887, 1.23], [2.154, 9.668, 3.776], [0.424, 3.843, 4.407], [3.344, 6.575, 8.156], [3.456, 6.311, 4.387], [2.362, 4.104, 2.768], [7.084, 5.528, 1.6], [10.383, 8.459, 0.576], [7.502, 10.331, 1.46], [6.915, 7.916, 4.1], [4.599, 0.74, 4.769], [8.331, 4.75, 10.094], [2.405, 0.879, 0.944], [5.123, 1.645, 7.269], [9.019, 5.257, 6.058], [2.349, 1.764, 3.369], [2.926, 3.672, 5.702], [2.424, 7.214, 2.047], [4.874, 0.697, 9.92], [6.672, 2.116, 2.533], [6.596, 2.228, 10.374], [9.374, 1.608, 3.648], [10.113, 10.315, 8.53], [8.058, 4.382, 3.321], [2.102, 0.522, 8.928], [9.647, 2.417, 9.19], [7.152, 2.318, 5.581], [4.395, 5.485, 1.784], [9.834, 9.175, 3.07], [5.886, 7.876, 8.505], [0.883, 8.018, 8.358], [8.126, 7.75, 1.664], [7.312, 0.183, 8.371], [4.751, 0.145, 2.155]]}}, "run_times": ["melt and quench on the learned potential PET-MAD-S 1.6, 6 runs (99 to 102 atoms): 6,459 to 9,044 s each on 4 vCPUs (AMD EPYC).", "r²SCAN+rVV10 relaxation in VASP, 6 runs (99 to 102 atoms): 198 to 369 s each on 16 vCPUs (AMD EPYC, Intel Xeon).", "r²SCAN response to a field in VASP, 4 runs (99 to 102 atoms): 593 to 1,551 s each on 16 vCPUs (AMD EPYC, Intel Xeon).", "r²SCAN+rVV10 force constants in VASP, 4 runs (99 to 102 atoms): 431 to 593 s each on 16 vCPUs (AMD EPYC, Intel Xeon).", "r²SCAN+rVV10 elastic constants in VASP, 6 runs (99 to 102 atoms): 603 to 1,334 s each on 16 vCPUs (AMD EPYC, Intel Xeon).", "HSE06 levels in VASP, 4 runs (99 to 102 atoms): 114 to 205 s each on 16 vCPUs (AMD EPYC).", "r²SCAN optical spectrum in VASP, 4 runs (99 to 102 atoms): 380 to 662 s each on 16 vCPUs (AMD EPYC, Intel Xeon)."]}